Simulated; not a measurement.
{"formula": "Ag2WS4", "space_group": "P-42m", "property": "one free layer's structure and bands, and the energy to peel it off the crystal", "method": {"name": "r²SCAN+rVV10, with HSE06 for the gap that is marked so", "program": "dft", "known_error": "In our tests its exfoliation energies lay within the wide scatter of measurements for three crystals and 35% under the one measurement for a fourth, the gaps of 11 monolayers were on average a fifth narrower than tunnelling spectra give on a substrate (which itself narrows them), and the ionisation energies of three dichalcogenides were within 0.15 eV of the usual values on a substrate, so that with the narrow gaps their affinities came out 0.4 to 0.6 eV too large, while wide-gap BN's ionisation energy was 1.5 eV too small. Those tests were all without HSE06."}, "notes": ["The layer's other figures leave out spin–orbit coupling.", "The shortest contact between the crystal's layers is S–S.", "The layer was relaxed with about 14 Å of vacuum between its images, keeping its symmetry, and wasn't tested for distortions or unstable vibrations. Its cell is converged to about 0.3% by its stress, with any steps made between relaxations in fixed cells.", "The space group and the ground state are the bulk crystal's, as are the sizes of the errors in the later notes, though their warnings about the method hold for the layer too.", "The remaining notes are on the crystal's structure and ground state.", "r²SCAN+rVV10 puts Cu's and Ag's filled d levels too high, so such a compound's gap is typically 0.6 to 1.1 eV too narrow, and can close."], "caution": "Some of these results are doubtful; see the notes after them.", "values": {"exfoliation_energy_meV_per_Å2": 14.7, "exfoliation_energy_meV_per_atom": 72, "exfoliation_energy_from_a_better_stacking_meV_per_Å2": 18.8, "layer_band_gap_eV": 1.63, "layer_gap_is_direct": false, "layer_least_direct_gap_eV": 1.84, "layer_valence_top_at": "M", "layer_conduction_bottom_at": "X", "layer_band_gap_hse06_eV": 2.3, "layer_band_gap_with_spin_orbit_eV": 1.6, "layer_ionisation_energy_eV": 5.75, "layer_electron_affinity_eV": 4.12, "layer_magnetic_order": "none", "layer_thickness_between_outermost_nuclei_Å": 2.76, "layer_strain_when_freed_percent": 0.3, "layer_spacing_in_the_crystal_Å": 5.28, "shortest_contact_between_layers_Å": 3.55}, "structure": {"free_layer": {"layer_group_in_its_standard_setting": "p-42m", "cell": {"a": 5.876, "b": 5.876, "gamma": 90.0}, "columns": ["element", "x", "y", "height_Å"], "atoms": [["Ag", 0.0, 0.5, 0.0], ["Ag", 0.5, 0.0, 0.0], ["W", 0.0, 0.0, 0.0], ["S", 0.212, 0.788, -1.381], ["S", 0.788, 0.212, -1.381], ["S", 0.212, 0.212, 1.381], ["S", 0.788, 0.788, 1.381]], "relaxed_in": "r²SCAN+rVV10"}, "bulk_crystal": {"cell": {"a": 5.859, "c": 5.283}, "sites": [["Ag", "2e", 0.5, 0, 0], ["W", "1a", 0, 0, 0], ["S", "4n", 0.2129, 0.2129, 0.2614]], "relaxed_in": "r²SCAN+rVV10", "starting_structure": "a guess, made by putting other elements into another crystal's structure, and relaxing or resizing it with learned potentials"}}, "ground_state": {"method": "r²SCAN+rVV10", "program": "dft", "energy_above_hull_meV_per_atom": 128, "magnetic_order": "none"}, "notes_on_the_results": {"notes": ["By an estimate from runs of rigid layers, the crystal would gain 4.1 meV/Å² by sliding its layers to another stacking.", "Where the edges lie is less sure than the gap, since other valleys may come close.", "In HSE06, by the DFT code, at the same positions and without spin–orbit coupling, the layer's gap is 2.30 eV, indirect by 0.20 eV. The crystal's gap in HSE06 is 1.85 eV.", "In the DFT code's r²SCAN+rVV10, the layer's gap is 1.60 eV with spin–orbit coupling and 1.63 eV without.", "The remaining notes are on the crystal's structure and ground state.", "Another structure of this formula, one built by analogy with a form of Cu₂WS₄, in space group I-42m, lies 21 meV per atom below the crystal."]}, "run_times": {"this_property": ["r²SCAN+rVV10 single point, 8 runs (7 atoms): from 10 s to 13 s (both of those: 80 k-points) on 4 vCPUs (AMD EPYC), summing to 95 s.", "r²SCAN+rVV10 relaxation in a fixed cell, 3 runs (7 atoms, 16 k-points, cell with vacuum, 4 steps): 15 to 16 s each on 4 vCPUs (AMD EPYC), summing to 47 s.", "r²SCAN+rVV10 single point with band energies, 4 runs (7 atoms, 16 k-points, cell with vacuum): from 24 s to 31 s (both of those: bands at 30 k-points) on 4 vCPUs (AMD EPYC), summing to 1.8 min.", "HSE06 single point (7 atoms, 16 k-points, cell with vacuum): 15 s on 16 vCPUs (AMD EPYC).", "HSE06 single point with band energies (7 atoms, 5×5×5 k-mesh, bands at 5 k-points): 23 s on 16 vCPUs (AMD EPYC).", "r²SCAN+rVV10+SOC single point with band energies (7 atoms, 16 k-points, bands at 12 k-points, cell with vacuum): 17 s on 16 vCPUs (AMD EPYC).", "Together these used 31 vCPU-minutes."]}}